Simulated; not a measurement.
{"formula": "Ba2FeAs2O6", "space_group": "C2/m", "property": "effective masses", "method": {"name": "r²SCAN+U without spin–orbit coupling or phonons, as the bare bands' conductivity masses, averaged over each edge's carriers at 300 K", "program": "The DFT code and BoltzTraP2 26.3.1"}, "notes": ["A carrier's mass is the harmonic mean over directions.", "The distance to the next band is the least at one k-point, among the states within 0.1 eV of the edge.", "A density-of-states mass is that of one band with both spins which would hold as many carriers.", "The moments are held in their order, which a real crystal may have lost at 300 K. Another order, even of nearly the same energy, can halve or double a heavy mass.", "Values are capped at 50 mₑ. A heavier mass is only rough, and the interpolation's noise can make it far too light.", "These masses can depend strongly on the U, and with the same U two codes differed by a quarter in one of our tests. Real carriers in such a crystal may hop as small polarons, which are left out.", "Coordinates of k are in the reciprocal axes of the conventional cell.", "The remaining notes are on the crystal's structure and ground state.", "In our tests on oxides, the gap in r²SCAN with a U missed measured ones by 0.5 eV on average, and was about as often too wide as too narrow.", "r²SCAN+U can choose the wrong magnetic order, or give one to a crystal that really has none."], "caution": "Some of these results are doubtful; see the notes after them.", "structure": {"cell": {"a": 9.81, "b": 5.851, "c": 6.961, "beta": 92.38}, "sites": [["Ba", "4i", 0.3293, 0, 0.8286], ["Fe", "2a", 0, 0, 0], ["As", "4i", 0.3354, 0, 0.299], ["O", "4i", 0.1759, 0, 0.1693], ["O", "8j", 0.0888, 0.2728, 0.823]], "relaxed_in": "r²SCAN+U (U = 2.5 eV on Fe)", "starting_structure": "a calculated one from the Alexandria database"}, "values": {"electron_mass_mₑ": 1.3, "electron_masses_by_direction_mₑ": {"at 24° from c": 0.76, "along b": 2.0, "at 10° from [101]": 2.4}, "electron_density_of_states_mass_mₑ": 2.2, "effective_density_of_conduction_states_at_300_K_per_cm3": 8.1e+19, "conduction_bottom_at": "zone-boundary point k = (0, 0, 0.5)", "distance_to_the_next_conduction_band_of_its_spin_eV": 0.0, "distance_to_the_conduction_bottom_of_the_other_spin_eV": 0.02, "hole_mass_mₑ": 15, "hole_masses_by_direction_mₑ": {"along b": 5.5, "at 15° from [10−1]": "over 50", "at 4° from [101]": "over 50"}, "hole_density_of_states_mass_mₑ": 13, "effective_density_of_valence_states_at_300_K_per_cm3": 1.1e+21, "valence_top_at": "near k = (0.04, 0.58, −0.5)", "distance_to_the_next_valence_band_of_its_spin_eV": 1.05, "distance_to_the_valence_top_of_the_other_spin_eV": 0.59}, "ground_state": {"method": "r²SCAN+U", "program": "dft", "energy_above_hull_meV_per_atom": 111, "magnetic_order": "ferromagnetic", "kind_of_order_is_decided_in_this_method": false}, "notes_on_the_results": {"notes": ["Holes, whose edge lies at a point near k = (0.04, 0.58, −0.5): 5.47 mₑ along b, 82 at 15° from [10−1] and 180 at 4° from [101], with a harmonic mean of 15.0. Their density-of-states mass, that of one band with both spins which would hold as many carriers as all their valleys do, is 12.5 mₑ. At the edge's own wavevector, the next band of its spin lies 1.33 eV lower. Among the states within 0.1 eV of the edge, that vertical distance falls to about 1.05 eV. The other spin's edge lies about 0.59 eV lower.", "The remaining notes are on the crystal's structure and ground state.", "The magnetic order is undecided, since the lowest states are too close to rank with confidence."], "on_the_method": {"known_error": "We have no test on magnets or on bands as narrow as its holes', whose masses depend strongly on the functional and the U, and whose real carriers often hop as small polarons."}}, "run_times": {"this_property": ["r²SCAN+U single point with band energies, 6 runs (11 atoms, 192 k-points, spin-polarised): from 12 s (bands at 1 k-point) to 38 s (bands at 320 k-points) on 16 vCPUs (AMD EPYC), summing to 3.0 min.", "BoltzTraP2, band interpolation and Boltzmann transport (11 atoms, 5 bands, 605 irreducible k-points): 8 s on 4 vCPUs (Intel Xeon).", "Together these used 49 vCPU-minutes."]}}